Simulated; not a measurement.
{"formula": "MgScVS4", "space_group": "Imma", "property": "Bader charges", "method": {"name": "r²SCAN, with Bader's analysis of the density", "program": "our DFT code", "known_error": "In our tests on over 100 crystals, our DFT code's and VASP's mean charges of an element differed by 0.01 e in the median, and by about 0.3 e at most, in perchlorates, where our DFT code's match a calculation with all the electrons."}, "notes": ["A Bader charge is not an oxidation state: in a salt it's usually smaller, and in an alloy it also counts how the atoms share the space.", "Our own script averages the atoms' charges, and gives any maximum of the density on a bond between two like atoms of a non-metal or metalloid to those atoms.", "The remaining notes are on the crystal's structure and ground state.", "r²SCAN can choose the wrong magnetic order, or give one to a crystal that really has none."], "caution": "The crystal's structure or ground state is in some doubt; see the notes after the results.", "values": {"mean_charges_e": {"Mg": 1.68, "Sc": 1.89, "V": 1.59, "S": -1.29}, "mean_basin_volumes_Å3": {"Mg": 6.5, "Sc": 10.0, "V": 10.0, "S": 29.1}}, "structure": {"cell": {"a": 7.425, "b": 7.45, "c": 10.346}, "sites": [["Mg", "4e", 0, 0.25, 0.6261], ["Sc", "4a", 0, 0, 0], ["V", "4c", 0.25, 0.25, 0.25], ["S", "8h", 0, 0.0276, 0.2478], ["S", "8i", 0.2372, 0.25, 0.0132]], "relaxed_in": "r²SCAN", "starting_structure": "a calculated one from the Alexandria database"}, "ground_state": {"method": "r²SCAN", "program": "our DFT code", "energy_above_hull_meV_per_atom": 42, "magnetic_order": "antiferromagnetic"}, "notes_on_the_results": {"notes": ["The remaining notes are on the crystal's structure and ground state.", "In its magnetic order, a distortion strains the crystal by up to 0.9% and shifts atoms by up to 0.03 Å, which is averaged out in the structure that is given.", "Without a U, the gap in r²SCAN of a compound with moments on an open d shell can be several times too narrow."]}, "run_times": {"this_property": ["Our DFT code, r²SCAN single point with Bader charges (28 atoms, 192 k-points, spin-polarised): 2.6 min on 16 vCPUs (AMD EPYC)."]}}